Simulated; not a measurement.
{"formula": "C12H10CoN2O6", "space_group": "C2/c", "property": "Bader charges", "method": {"name": "r²SCAN+rVV10, with Bader's analysis of the density", "program": "our DFT code", "known_error": "In our tests on over 100 crystals, our DFT code's and VASP's mean charges of an element differed by 0.01 e in the median, and by about 0.3 e at most, in perchlorates, where our DFT code's match a calculation with all the electrons."}, "notes": ["Sites are numbered by element in the order of the structure's list, and are given only where an element's atoms differ by 0.05 e or more.", "A Bader charge is not an oxidation state: in a salt it's usually smaller, and in an alloy it also counts how the atoms share the space.", "Our own script averages the atoms' charges, and gives any maximum of the density on a bond between two like atoms of a non-metal or metalloid to those atoms.", "The remaining notes are on the crystal's structure and ground state.", "Without a U, the gap in r²SCAN+rVV10 of a compound with moments on an open d shell can be several times too narrow.", "r²SCAN+rVV10 can choose the wrong magnetic order, or give one to a crystal that really has none."], "structure": {"cell": {"a": 11.088, "b": 7.823, "c": 12.848, "beta": 99.31}, "sites": [["N", "8f", 0.0654, 0.0896, 0.3428], ["H", "8f", 0.1262, 0.2962, 0.0268], ["H", "8f", 0.1509, 0.2392, 0.4635], ["H", "8f", 0.1872, 0.4354, 0.2022], ["H", "8f", 0.2133, 0.0112, 0.084], ["H", "8f", 0.2492, 0.2654, 0.2602], ["Co", "4e", 0, 0.2943, 0.25], ["C", "8f", 0.0229, 0.3748, 0.6476], ["C", "8f", 0.0285, 0.0667, 0.8061], ["C", "8f", 0.0437, 0.2084, 0.874], ["C", "8f", 0.1127, 0.1879, 0.9738], ["C", "8f", 0.1277, 0.1087, 0.4399], ["C", "8f", 0.1585, 0.0288, 0.0069], ["O", "8f", 0.0391, 0.4891, 0.3631], ["O", "8f", 0.1374, 0.3654, 0.6712], ["O", "8f", 0.1776, 0.3117, 0.2142]], "relaxed_in": "r²SCAN+rVV10", "starting_structure": "a measured one from the Crystallography Open Database"}, "values": {"mean_charges_e": {"N": -1.32, "H": 0.32, "Co": 1.43, "C": 0.47, "O": -1.26}, "charges_of_unlike_sites_e": {"H1": 0.12, "H2": 0.1, "H3": 0.64, "H4": 0.1, "H5": 0.64, "C1": 1.75, "C2": 0.53, "C3": -0.01, "C4": -0.01, "C5": 0.54, "C6": -0.01}, "mean_basin_volumes_Å3": {"N": 12.2, "H": 4.2, "Co": 9.2, "C": 8.5, "O": 16.2}}, "ground_state": {"method": "r²SCAN+rVV10", "program": "our DFT code", "energy_above_hull_meV_per_atom": 179, "magnetic_order": "antiferromagnetic"}, "run_times": {"this_property": ["Our DFT code, r²SCAN+rVV10 single point with Bader charges (124 atoms, 50 k-points, spin-polarised): 4.5 min on 16 vCPUs (AMD EPYC)."]}}